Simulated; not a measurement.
{"material": "Ti₅Si₃ on α-Ga₂O₃(11-20)", "family": "contacts to zinc oxide and gallium oxide", "design": {"semiconductor": "alpha-Ga2O3", "face": "(11-20)", "contact": "Ti5Si3"}, "name": "Ti₅Si₃ on α-Ga₂O₃(11-20)", "semiconductor": "alpha-Ga2O3", "semiconductor_face": "(11-20)", "contact": "Ti5Si3", "contact_structure": "Mn₅Si₃ type", "contact_space_group": "P6_3/mcm", "spin": "none, so any magnetic order is left out", "terminating_element": null, "segregated_element": null, "method": "Periodic cells of alternating semiconductor and contact, each with two interfaces and its own orientation of the contact, which takes the strain. The learned potential PET-MAD chose each cell's endings and arrangement. Our DFT code then relaxed all but the semiconductor's middle in r²SCAN (PAW, 480 eV). A barrier joins r²SCAN's Fermi level to the bulk's HSE06 band edges through the electrostatic potential in that middle, with spin–orbit coupling in the valence edge. It and the interface energy are means of the cell's two interfaces. The interface energy is against the bulk semiconductor and the strained contact, whose strain energy is the learned potential's, at the chemical potentials given, which are in the middle of any range that is left free, and against the pure element for any added atoms. That with no reservoir has each cell at the potentials that favour it least, of those that the two crystals allow. A relaxation has settled once its forces are under 0.12 eV/Å and the next step promises under 0.03 eV, or once they are under 0.35 eV/Å and two steps have gained under 0.03 eV.", "check_against_measurements": {"summary": "This method failed its comparison with measurements on such contacts. Against published electron barriers of 28 contacts on ZnO and β-Ga₂O₃, it was 0.57 eV off (root mean square), and 0.28 eV too low on average. The difference between two contacts was 0.75 eV off, which is worse than the 0.25 eV of predicting none, as it makes barriers vary with the metal far more than measured ones do. Compounds and interface energies are unchecked. That comparison came before the search was made to favour stoichiometric faces, and a rerun of most of its cases was still worse than predicting none. The calculated gaps of ZnO and β-Ga₂O₃ are only 2.50 and 4.19 eV, against a measured 3.35 (as quoted in Allen's thesis, University of Canterbury, 2008) and 4.88 (as quoted by Mock et al., Physical Review B 96, 245205, 2017), so hole barriers are probably too low. So these values are this method's, and aren't known to be a real contact's.", "properties": {}}, "notes": ["every interface is clean and at 0 K; the search lets the outer 3 to 4 Å of each crystal mix, which for a reactive metal can take up most or all of the contact, as that may be only 11 Å thick", "the search is short and can miss the lowest arrangement, and the barriers have no image lowering or band bending", "the k-mesh is shifted to leave out the zone's centre, so states at a band's very edge aren't sampled; a negative barrier means that the Fermi level lies in the band, and its size is rough", "VASP supplied the band edges' small steps from the k-mesh to the true extrema, and the spin–orbit shift", "in choosing the cells, any more or less O than a stoichiometric face has was priced at whichever end of the semiconductor's range of chemical potentials favours it least"], "caution": "Some of these results are doubtful; see the notes after them.", "electron_barrier_eV": 0.83, "hole_barrier_eV": 3.8, "hse06_band_gap_eV": 4.62, "interface_energy_J_per_m2": -2.5, "interface_energy_with_no_reservoir_J_per_m2": -0.18, "values_are": "means over the cells", "cells_without_a_result": 0, "barrier_standard_error_eV": 0.27, "barrier_standard_error_is": "from the 0.27 eV by which such a contact's cells usually scatter", "chemical_potentials_against_the_elements_eV": {"Ga": -2.59, "O": -1.72, "Ti": -0.65, "Si": -1.08}, "cells": [{"contact_face": "(10-10)", "contact_strains_percent": [6.5, -4.6], "area_angstrom2": 38.7, "formula": "Ga32O54Si16Ti28", "electron_barrier_eV": 0.83, "hole_barrier_eV": 3.8, "interface_energy_J_per_m2": -2.5, "k_mesh": [6, 4, 1], "largest_force_eV_per_angstrom": 0.023, "relaxation_settled": true, "thickest_mixed_layer_angstrom": 0.0, "contact_atoms": 44, "contact_atoms_over_3.6_angstrom_from_the_semiconductors": 28, "structure_from_the_learned_potential": {"lattice_angstrom": [[5.325, 0.0, 0.0], [0.659, 7.264, 0.0], [-2.993, -3.618, 39.001]], "species": ["Ti", "Ti", "Ti", "Ti", "Si", "Si", "Si", "Si", "Ti", "Ti", "Ti", "Ti", "O", "O", "O", "O", "O", "O", "Ga", "Ga", "Ga", "Ga", "O", "O", "O", "O", "O", "O", "Ga", "Ga", "Ga", "Ga", "O", "O", "O", "O", "O", "O", "Ga", "Ga", "Ga", "Ga", "O", "O", "O", "O", "O", "O", "Ga", "Ga", "Ga", "Ga", "O", "O", "O", "O", "O", "O", "Ga", "Ga", "Ga", "Ga", "O", "O", "O", "O", "O", "O", "Ga", "Ga", "Ga", "Ga", "O", "O", "O", "O", "O", "O", "Ga", "Ga", "Ga", "Ga", "O", "O", "O", "O", "O", "O", "Ga", "Ga", "Ga", "Ga", "O", "O", "O", "O", "O", "O", "Ti", "Ti", "Ti", "Ti", "Si", "Si", "Si", "Si", "Ti", "Ti", "Ti", "Ti", "Si", "Si", "Ti", "Ti", "Ti", "Ti", "Ti", "Ti", "Si", "Si", "Si", "Si", "Ti", "Ti", "Ti", "Ti", "Si", "Si", "Ti", "Ti"], "cartesian_positions_angstrom": [[4.637, 6.323, -14.777], [1.678, 4.559, -14.775], [2.831, 1.806, -14.114], [0.17, 1.811, -14.089], [4.318, 4.026, -13.76], [2.0, 6.856, -13.757], [1.571, 3.393, -12.488], [4.101, 0.226, -12.489], [3.164, 5.444, -11.946], [1.51, 0.978, -11.434], [4.155, 2.646, -11.437], [5.83, 5.442, -11.189], [2.184, 6.473, -10.561], [4.143, 4.416, -10.565], [5.491, 1.814, -10.233], [2.829, 1.812, -9.934], [1.152, 4.375, -9.472], [5.17, 6.517, -9.47], [1.386, 2.596, -8.794], [4.274, 1.033, -8.792], [1.668, 6.197, -8.647], [4.65, 4.699, -8.649], [0.927, 0.735, -8.015], [4.733, 2.897, -8.018], [3.159, 5.448, -7.77], [5.822, 5.446, -7.161], [2.113, 2.923, -7.049], [3.544, 0.707, -7.049], [1.632, 1.064, -6.249], [4.024, 2.567, -6.252], [1.977, 4.656, -6.206], [4.34, 6.238, -6.208], [3.861, 4.339, -5.497], [2.454, 6.554, -5.498], [5.49, 1.816, -5.28], [2.828, 1.816, -4.756], [1.2, 4.34, -4.501], [5.116, 6.555, -4.502], [1.357, 2.582, -3.738], [4.298, 1.05, -3.738], [4.627, 4.682, -3.738], [1.687, 6.214, -3.738], [0.873, 0.713, -2.982], [4.781, 2.919, -2.982], [3.157, 5.448, -2.76], [5.819, 5.448, -2.225], [3.536, 0.713, -2.003], [2.119, 2.919, -2.003], [4.349, 6.214, -1.246], [1.965, 4.682, -1.246], [1.635, 1.05, -1.246], [4.019, 2.582, -1.246], [3.865, 4.345, -0.489], [2.449, 6.551, -0.489], [5.49, 1.816, -0.267], [2.827, 1.816, 0.267], [1.203, 4.345, 0.489], [5.111, 6.551, 0.489], [1.357, 2.582, 1.246], [4.298, 1.05, 1.246], [4.627, 4.682, 1.246], [1.687, 6.214, 1.246], [0.873, 0.713, 2.003], [4.781, 2.919, 2.003], [3.157, 5.448, 2.225], [0.494, 5.448, 2.76], [3.536, 0.713, 2.982], [2.119, 2.919, 2.982], [4.349, 6.214, 3.738], [1.965, 4.682, 3.738], [1.635, 1.05, 3.738], [4.019, 2.582, 3.738], [3.861, 4.34, 4.502], [2.452, 6.555, 4.501], [5.49, 1.816, 4.755], [2.827, 1.816, 5.279], [1.196, 4.34, 5.496], [5.116, 6.555, 5.498], [1.674, 6.24, 6.206], [4.636, 4.656, 6.208], [1.36, 2.567, 6.249], [4.293, 1.065, 6.251], [0.879, 0.709, 7.049], [4.773, 2.922, 7.049], [3.155, 5.448, 7.159], [5.817, 5.448, 7.769], [2.067, 2.898, 8.014], [3.587, 0.734, 8.015], [1.984, 4.7, 8.647], [4.326, 6.196, 8.648], [1.607, 1.034, 8.792], [4.044, 2.599, 8.793], [2.499, 6.518, 9.47], [3.808, 4.378, 9.47], [5.488, 1.818, 9.934], [2.825, 1.815, 10.231], [1.473, 4.419, 10.56], [4.836, 6.475, 10.561], [3.152, 5.448, 11.193], [4.169, 0.982, 11.435], [1.49, 2.649, 11.432], [5.813, 5.445, 11.939], [4.225, 3.396, 12.488], [1.422, 0.234, 12.49], [1.658, 4.037, 13.755], [4.674, 6.869, 13.756], [2.829, 1.817, 14.086], [0.167, 1.822, 14.12], [4.337, 4.571, 14.77], [1.972, 6.334, 14.777], [1.52, 1.077, 16.272], [4.14, 2.567, 16.271], [1.523, 3.69, 16.268], [4.794, 7.215, 16.268], [4.319, 4.528, 17.876], [1.996, 6.381, 17.878], [0.167, 1.822, 18.37], [2.83, 1.823, 18.468], [1.636, 4.045, 18.801], [4.682, 6.863, 18.802], [1.308, 0.414, 20.196], [4.354, 3.231, 20.196], [3.158, 5.454, 20.532], [0.496, 5.455, 20.627], [1.665, 2.75, 21.122], [3.99, 0.896, 21.123], [1.847, 4.711, 22.726], [4.475, 6.199, 22.727], [1.196, 0.06, 22.731], [4.464, 3.585, 22.732]]}, "structure_relaxed_in_r2scan": {"lattice_angstrom": [[5.325, 0.0, 0.0], [0.659, 7.264, 0.0], [-2.983, -3.616, 38.997]], "species": ["Ti", "Ti", "Ti", "Ti", "Si", "Si", "Si", "Si", "Ti", "Ti", "Ti", "Ti", "O", "O", "O", "O", "O", "O", "Ga", "Ga", "Ga", "Ga", "O", "O", "O", "O", "O", "O", "Ga", "Ga", "Ga", "Ga", "O", "O", "O", "O", "O", "O", "Ga", "Ga", "Ga", "Ga", "O", "O", "O", "O", "O", "O", "Ga", "Ga", "Ga", "Ga", "O", "O", "O", "O", "O", "O", "Ga", "Ga", "Ga", "Ga", "O", "O", "O", "O", "O", "O", "Ga", "Ga", "Ga", "Ga", "O", "O", "O", "O", "O", "O", "Ga", "Ga", "Ga", "Ga", "O", "O", "O", "O", "O", "O", "Ga", "Ga", "Ga", "Ga", "O", "O", "O", "O", "O", "O", "Ti", "Ti", "Ti", "Ti", "Si", "Si", "Si", "Si", "Ti", "Ti", "Ti", "Ti", "Si", "Si", "Ti", "Ti", "Ti", "Ti", "Ti", "Ti", "Si", "Si", "Si", "Si", "Ti", "Ti", "Ti", "Ti", "Si", "Si", "Ti", "Ti"], "cartesian_positions_angstrom": [[4.609, 6.31, -14.778], [1.692, 4.575, -14.782], [2.824, 1.806, -14.131], [0.162, 1.814, -14.104], [4.272, 4.004, -13.743], [2.016, 6.88, -13.739], [1.542, 3.404, -12.51], [4.124, 0.223, -12.508], [3.162, 5.449, -11.916], [1.517, 0.967, -11.427], [4.132, 2.663, -11.427], [5.826, 5.447, -11.188], [2.166, 6.465, -10.546], [4.157, 4.43, -10.55], [5.49, 1.816, -10.218], [2.828, 1.814, -9.921], [1.16, 4.383, -9.422], [5.159, 6.512, -9.422], [1.384, 2.591, -8.803], [4.272, 1.04, -8.803], [1.664, 6.192, -8.642], [4.653, 4.704, -8.643], [0.927, 0.73, -7.997], [4.728, 2.903, -7.998], [3.158, 5.448, -7.736], [5.821, 5.448, -7.12], [2.109, 2.917, -7.027], [3.55, 0.716, -7.026], [1.633, 1.066, -6.254], [4.023, 2.567, -6.255], [1.977, 4.655, -6.206], [4.339, 6.241, -6.208], [3.854, 4.333, -5.471], [2.461, 6.564, -5.471], [5.49, 1.816, -5.26], [2.828, 1.816, -4.732], [1.203, 4.343, -4.482], [5.112, 6.553, -4.483], [1.357, 2.582, -3.738], [4.298, 1.05, -3.738], [4.627, 4.682, -3.738], [1.687, 6.214, -3.738], [0.873, 0.713, -2.982], [4.781, 2.919, -2.982], [3.157, 5.448, -2.76], [5.819, 5.448, -2.225], [3.536, 0.713, -2.003], [2.119, 2.919, -2.003], [4.349, 6.214, -1.246], [1.965, 4.682, -1.246], [1.635, 1.05, -1.246], [4.019, 2.582, -1.246], [3.865, 4.345, -0.489], [2.449, 6.551, -0.489], [5.49, 1.816, -0.267], [2.827, 1.816, 0.267], [1.203, 4.345, 0.489], [5.111, 6.551, 0.489], [1.357, 2.582, 1.246], [4.298, 1.05, 1.246], [4.627, 4.682, 1.246], [1.687, 6.214, 1.246], [0.873, 0.713, 2.003], [4.781, 2.919, 2.003], [3.157, 5.448, 2.225], [0.494, 5.448, 2.76], [3.536, 0.713, 2.982], [2.119, 2.919, 2.982], [4.349, 6.214, 3.738], [1.965, 4.682, 3.738], [1.635, 1.05, 3.738], [4.019, 2.582, 3.738], [3.864, 4.343, 4.482], [2.449, 6.553, 4.482], [5.49, 1.816, 4.732], [2.826, 1.816, 5.26], [1.19, 4.332, 5.472], [5.121, 6.562, 5.472], [1.674, 6.241, 6.206], [4.637, 4.654, 6.207], [1.358, 2.566, 6.254], [4.294, 1.065, 6.255], [0.883, 0.715, 7.027], [4.767, 2.915, 7.027], [3.155, 5.447, 7.12], [5.816, 5.448, 7.736], [2.065, 2.901, 7.997], [3.588, 0.728, 7.998], [1.986, 4.703, 8.641], [4.321, 6.191, 8.644], [1.608, 1.04, 8.803], [4.045, 2.591, 8.804], [2.49, 6.511, 9.422], [3.815, 4.383, 9.422], [5.49, 1.817, 9.921], [2.828, 1.813, 10.218], [1.483, 4.429, 10.545], [4.816, 6.465, 10.552], [3.147, 5.446, 11.188], [4.19, 0.968, 11.427], [1.479, 2.664, 11.427], [5.812, 5.443, 11.915], [4.191, 3.409, 12.507], [1.444, 0.227, 12.511], [1.646, 4.019, 13.738], [4.718, 6.895, 13.745], [2.834, 1.816, 14.103], [0.173, 1.832, 14.132], [4.373, 4.589, 14.776], [1.966, 6.324, 14.784], [1.561, 1.067, 16.276], [4.106, 2.585, 16.274], [1.516, 3.676, 16.258], [4.814, 7.238, 16.26], [4.324, 4.528, 17.894], [2.002, 6.387, 17.895], [0.171, 1.826, 18.354], [2.834, 1.827, 18.473], [1.622, 4.051, 18.792], [4.702, 6.865, 18.793], [1.294, 0.419, 20.204], [4.374, 3.233, 20.204], [3.162, 5.457, 20.524], [0.5, 5.458, 20.642], [1.672, 2.755, 21.103], [3.994, 0.896, 21.103], [1.889, 4.698, 22.722], [4.436, 6.217, 22.721], [1.185, 0.045, 22.737], [4.481, 3.607, 22.738]]}}], "notes_on_the_results": {"notes": ["in cell 1 the two interfaces together hold much more O than the semiconductor's formula gives, as the search could add and remove atoms; a real contact with less O to draw on could have another barrier", "a negative interface energy may mean that the two crystals gain by reacting, or may come from where a free chemical potential was put in its range. The barrier is that of the arrangements found, and another search could give a different one", "the search could add or remove atoms at the chemical potentials given, as if from a reservoir, and the interface energy includes what that gained; had the two crystals been their only source, with pure elements left over, the same cells would give −0.18 J/m², or less if those elements reacted in turn"]}, "run_times": ["structure search with the learned potential PET-MAD (130 atoms): 623 s on 16 vCPUs (Intel Xeon).", "r²SCAN relaxation in our DFT code (130 atoms): 172 s on 16 vCPUs (AMD EPYC).", "r²SCAN single point in our DFT code (130 atoms): 806 s on 16 vCPUs (AMD EPYC)."]}